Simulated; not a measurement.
{"formula": "AgIO3", "space_group": "Pbca", "property": "relaxed structure and ground state", "method": {"name": "MS2", "program": "VASP 6.6.1", "in_general": "The crystal is relaxed with density functional theory in VASP, a plane-wave PAW code, using MS2, a meta-GGA functional, with spin. DFT starts from a learned potential's guess (PET-MAD or PET-OMat) where that lies near the starting structure, and from the starting structure too where the guess goes far. A few collinear magnetic orders are tried wherever a moment survives, and the relaxation keeps the starting symmetry unless such an order lowers it. All this is at 0 K, for perfectly ordered crystals, without zero-point energy, spin–orbit coupling, a Hubbard U or long-range dispersion forces. VASP gives the energies, forces and stresses, and our own optimiser moves the atoms and the cell, with the stress corrected for the finite cutoff. In our tests, runs on one structure settled in states up to 0.17 eV per atom apart, and volumes were up to 8% too small."}, "values": {"volume_Å3_per_atom": 15.44, "density_g_per_cm3": 6.08, "formation_energy_eV_per_atom": -0.299, "band_gap_eV": 2.43, "least_direct_gap_eV": 2.45, "magnetic_order": "none"}, "structure": {"cell": {"a": 5.464, "b": 7.446, "c": 15.177}, "sites": [["Ag", "8c", 0.2382, 0.1544, 0.2111], ["I", "8c", 0.2181, 0.5961, 0.9175], ["O", "8c", 0.015, 0.7093, 0.4121], ["O", "8c", 0.0171, 0.5785, 0.0881], ["O", "8c", 0.1787, 0.0954, 0.8029]], "relaxed_in": "MS2", "starting_structure": "a calculated one from the Materials Project", "before_relaxation": {"space_group": "Pca2_1", "cell": {"a": 15.531, "b": 7.364, "c": 5.798}, "sites": [["Ag", "4a", 0.2039, 0.096, 0], ["Ag", "4a", 0.2084, 0.6339, 0.0308], ["I", "4a", 0.0837, 0.8596, 0.5249], ["I", "4a", 0.0894, 0.3648, 0.4359], ["O", "4a", 0.0824, 0.1827, 0.216], ["O", "4a", 0.0825, 0.5629, 0.2411], ["O", "4a", 0.0895, 0.0592, 0.7165], ["O", "4a", 0.0985, 0.6749, 0.7354], ["O", "4a", 0.1958, 0.867, 0.4099], ["O", "4a", 0.2065, 0.3626, 0.4809]]}}, "notes_on_the_results": {"notes": ["Relaxed AgIO₃: space group Pbca, 40 atoms in the primitive cell, 15.44 Å³ per atom, 6.08 g/cm³", "The crystal began in space group Pca2_1 with 40 atoms in the primitive cell, and ended within 0.03 Å of this higher symmetry.", "Neighbours: Ag has 5 O (4 at 2.35 to 2.37 and 1 at 2.95 Å) and 2 Ag at 2.98 Å [1 more O at 3.05 Å]. I has 3 O at 1.83 Å [IO₃ trigonal pyramid]. O1 has 1 I at 1.83 Å and 1 Ag at 2.36 Å (I–O–Ag 122°). O2 has 1 I at 1.83 Å and 1 Ag at 2.37 Å (I–O–Ag 127°). O3 has 1 I at 1.83 Å and 3 Ag (1 at 2.35, 1 at 2.37 and 1 at 2.95 Å).", "The strongest bonds, judged by their lengths, form layers, and the shortest contact between those is I–O at 2.81 Å.", "DFT ends in this structure both from the starting structure and from a learned potential's guess.", "Formation energy: −0.299 eV per atom, from fcc Ag (space group Fm-3m), solid I₂ (space group Cmce) and O₂ molecules.", "Magnetism: no moments survive from a start with parallel spins.", "Band gap (MS2): 2.43 eV, indirect, from a point near k = (0, 0.25, 0) to Γ. At their nearest, the two edges' k-points lie 0.21 Å⁻¹ apart. The least direct gap is 2.45 eV, at Γ. Here k is in the reciprocal axes of the conventional cell."]}, "run_times": {"this_calculation": ["The learned potential PET-MAD, first guess at the structure, which DFT may not use (40 atoms): 17 s on 4 vCPUs (AMD EPYC).", "VASP, MS2 single point, 2 runs (40 atoms, 8 k-points, spin-polarised, light settings): 9.0 to 9.5 min each on 16 vCPUs (AMD EPYC).", "The learned potential PET-OMat, finite-difference Hessian to precondition DFT's relaxation, 4 runs (40 atoms): 13 to 17 s each on 4 vCPUs (AMD EPYC), summing to 63 s.", "VASP, MS2 relaxation, 4 runs (40 atoms): from 28 min (8 k-points, 4 steps) to 58 min (8 k-points, 11 steps) on 16 vCPUs, summing to 2.6 h.", "VASP, MS2 single point with band energies (40 atoms, 18 k-points, bands at 47 k-points): 31 min on 16 vCPUs (Intel Xeon).", "Together these used 55 vCPU-hours."]}}